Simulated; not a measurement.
{"formula": "ScPd6Sn2", "space_group": "C2/m", "property": "optical response and colour of a metal", "method": {"name": "r²SCAN", "program": "dft", "known_error": "In our tests on 21 metals, its reflectance near 633 nm missed the measured one by 4 percentage points in the median, but by 19 to 28 in copper, TiN and AuAl₂, and in an earlier test by 38 in VN."}, "notes": ["The spectrum is that of independent particles, without local fields or spin–orbit coupling. The free electrons' damping isn't calculated, but taken as 0.1 eV. The transitions between bands are smeared by 0.1 eV, and their lifetimes, which would smooth peaks and dips, are left out.", "A reflectance is a flat surface's at normal incidence, and the colour is that of its mirror reflection in daylight. They and ε are means over polarisations. The film is free-standing and has that mean ε, and the sunlight is AM1.5G. The sphere is far smaller than the wavelength, and a value for a range is a mean over photon energy.", "The lowest plasmon is taken as the first energy at which ε₁ rises through zero with an ε₂ under 2, or under 5 if that zero is sharp."], "structure": {"cell": {"a": 8.787, "b": 4.215, "c": 8.297, "beta": 104.2}, "sites": [["Sc", "2a", 0, 0, 0], ["Pd", "4i", 0.0109, 0, 0.3239], ["Pd", "4i", 0.3405, 0, 0.4398], ["Pd", "4i", 0.3453, 0, 0.0978], ["Sn", "4i", 0.3076, 0, 0.7516]], "relaxed_in": "r²SCAN", "starting_structure": "a calculated one from the Alexandria database"}, "values": {"unscreened_plasma_energy_of_free_electrons_eV": 4.46, "least_unscreened_plasma_energy_over_polarisations_eV": 3.71, "polarisation_of_plasmon_and_onset": "in the direction in which the crystal conducts best", "lowest_plasmon_eV": null, "interband_onset_eV": null, "reflectance_percent": {"450 nm": 50, "550 nm": 51, "633 nm": 56, "650 nm": 57}, "permittivity_at_633_nm": {"ε1": -4.6, "ε2": 15}, "interband_ε2": {"0.5 eV": 70, "0.75 eV": 54, "1 eV": 38, "1.25 eV": 27, "1.5 eV": 26, "2 eV": 14, "3 eV": 12, "5 eV": 7.5}, "plasmonic_quality_−ε1/ε2_at_633_nm": 0.31, "colour_CIELAB": {"L*": 77, "a*": 3, "b*": 2, "C*": 4}, "sunlight_absorbed_by_an_opaque_piece_percent": 39, "daylight_through_a_10_nm_film_percent": 31, "width_of_hyperbolic_range_eV": 0.0, "absorption_of_a_small_sphere_in_water_um2_per_um3": {"400 to 700 nm": 19, "700 to 1350 nm": 5.2}, "mean_interband_ε2_from_800_to_2500_nm": 42}, "ground_state": {"method": "r²SCAN", "program": "dft", "energy_above_hull_meV_per_atom": 29, "magnetic_order": "none"}, "notes_on_the_results": {"notes": ["The free electrons' plasma energy is 4.46 eV (5.1 nearly perpendicular to the bc plane, 4.4 along b and 3.7 at 6° from c). The plasmon is given for light polarised in the direction in which the crystal conducts best. That polarisation's ε₁ first rises through zero at 2.23 eV, but with an ε₂ of 14 that is too damped to count as a plasmon. That polarisation has no plasmon up to 24 eV.", "For light polarised in the direction in which the crystal conducts best, the ε₂ of the transitions between bands is already over 1 at 0.3 eV, the lowest energy that is looked at, so no onset is given.", "At 633 nm, depending on the polarisation, the reflectance runs from 51 to 59%, a contrast of 8 points.", "The absorption of a small sphere of it in water has no strong, clear peak between 0.5 and 5 eV, but rises to 64 μm² per μm³ by 5 eV. The sphere's plasmon needs ε₁ near −3.5 and a small ε₂.", "From 3.57 eV to 5.01 eV, ε₁ is negative for one polarisation and positive for another, and that is the widest of several such stretches. But to count as hyperbolic it has to be larger in size than ε₂ in both, and no such range is 0.05 eV wide. Within that stretch it comes nearest at 4.32 eV, where ε is −1.2 + 8.5i at 34° from c and 1.1 + 8.5i along b."]}, "run_times": {"this_property": ["r²SCAN single point with independent-particle optics (9 atoms, 400 k-points, 155 bands, k·p interpolation between the k-points): 3.2 min on 4 vCPUs (AMD EPYC)."]}}